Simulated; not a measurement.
{"formula": "ZrCuGe2", "space_group": "P4/nmm", "property": "dilute substitutional solute", "of": {"solute": "Te"}, "method": {"name": "r²SCAN supercell, relaxed in a fixed cell and corrected for its strain", "program": "dft", "known_error": "In pure non-magnetic metals, plain r²SCAN missed 22 measured heats of solution by 0.13 eV on average and up to 0.5, 32 changes of volume by 0.6 Å³ and up to 3.8, with transition metals' the worst, and 18 bindings with a vacancy by 0.07 eV and up to 0.2, and all three heats at saturation were 0.3 to 0.7 eV too high; no compound was checked."}, "notes": ["One atom of Te took the place of one of Ge or Cu or Zr in a supercell of 64 atoms that repeats every 10.7 Å, and the atoms were relaxed in the fixed cell. Each of four unlike sites was calculated.", "An element's sites are numbered in the order in which the structure lists them."], "caution": "Some of these results are doubtful; see the notes after them.", "structure": {"origin_choice": 2, "cell": {"a": 3.788, "c": 9.2}, "sites": [["Zr", "2c", 0.25, 0.25, 0.2624], ["Cu", "2a", 0.75, 0.25, 0], ["Ge", "2b", 0.75, 0.25, 0.5], ["Ge", "2c", 0.25, 0.25, 0.8293]], "relaxed_in": "r²SCAN", "starting_structure": "a calculated one from the Materials Project"}, "values": {"replaces": "Ge", "site": ["Ge", "2b", 0.75, 0.25, 0.5], "heat_of_solution_from_its_element_eV": -0.07, "chemical_potential_of_the_replaced_atom_for_that_heat_from_its_element_eV": -0.12, "heat_of_solution_at_saturation_eV": 0.7, "change_of_volume_Å3_per_solute_atom": 8.5}, "ground_state": {"method": "r²SCAN", "program": "dft", "energy_above_hull_meV_per_atom": 0, "magnetic_order": "none"}, "notes_on_the_results": {"notes": ["Its heat of solution on Ge1 is −0.07 eV, counted from trigonal Te (space group P3_121), so dissolving it gives off heat. That is for the growth of the host that favours the solute most, with a chemical potential, counted from the element at 0 K, of −0.12 eV for Ge, in equilibrium with solid ZrCuGe from the Materials Project. The heat would be 0.05 eV on Ge2, 1.88 eV on Cu and 3.09 eV on Zr, in the growth that favours each. So those differences needn't be site preferences. The Te prefers the site of Ge1 to that of Cu by 2.06 eV where the host is grown poorest in Ge, the site of Ge1 to that of Cu by 1.83 eV where it is poorest in Cu, and the site of Ge1 to that of Cu by 1.94 eV where it is poorest in Zr. At saturation the heat on Ge1 is 0.70 eV, with chemical potentials, counted from the elements at 0 K, of −0.65 eV for Te and 0.00 eV for Ge, in equilibrium with elemental Cu and solid ZrGeTe from the Materials Project. The higher the heat at saturation, the less dissolves.", "With the Te on Ge1, relaxing moves the nearest atoms: 4 Ge by 0.13 Å outwards; 4 Zr by 0.04 Å outwards. The Te stays on the site, and as nearest neighbours has 4 Ge at 2.81 Å and 4 Zr at 2.93 Å. By the cell's stress and the host's bulk modulus, each atom of Te would swell the crystal by 8.5 Å³, or 52% of a mean atom's volume. For the fixed cell's strain, 0.02 eV has been taken off its energy there. This state has no moments, and no run started with one on the solute.", "On Ge2 the Te would change the volume by +8.4 Å³, and has 4 Cu at 2.58 Å and 4 Zr at 2.88 Å. On Cu it would change the volume by +10.7 Å³, and has 4 Cu at 2.70 Å, 4 Ge at 2.82 Å and 4 Zr at 3.08 Å. On Zr it would change the volume by +15.1 Å³, ends 0.69 Å off the site, and has 6 Ge at 2.63 to 3.15 Å.", "No site between the atoms was calculated. Each cell was relaxed again after the Te had been pushed 0.3 Å off its place, so that no symmetry could hold it. That lowered the cell's energy by 0.03 eV for the lone Te on Zr, and the results above are for that form. A lower form may still have been missed. Zero-point motion and the entropy of vibrations are left out."]}, "run_times": {"this_property": ["Choice of a supercell: 4 s on 16 vCPUs (AMD EPYC).", "r²SCAN single point, 3 runs (8 atoms, 1,024 k-points): 16 to 18 s each on 4 vCPUs (AMD EPYC), summing to 52 s.", "r²SCAN single point, 10 runs (64 atoms): from 40 s (16 k-points, spin-polarised) to 4.5 min (128 k-points) on 16 vCPUs (AMD EPYC), summing to 15 min.", "r²SCAN relaxation in a fixed cell, 13 runs (64 atoms, 16 k-points): from 30 s (4 steps) to 2.4 min (9 steps) on 16 vCPUs (AMD EPYC), summing to 13 min.", "Together these used 7.5 vCPU-hours.", "Its runs, timed or not, include those on the perfect crystal, but not any shared ones behind its elements' energies and its competing phases."]}}